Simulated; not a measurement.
{"formula": "Ba2Ag5Al5", "space_group": "Amm2", "property": "Bader charges", "method": {"name": "r²SCAN, with Bader's analysis of the density", "program": "our DFT code", "known_error": "In our tests on over 100 crystals, our DFT code's and VASP's mean charges of an element differed by 0.01 e in the median, and by about 0.3 e at most, in perchlorates, where our DFT code's match a calculation with all the electrons."}, "notes": ["Sites are numbered by element in the order of the structure's list, and are given only where an element's atoms differ by 0.05 e or more.", "A Bader charge is not an oxidation state: in a salt it's usually smaller, and in an alloy it also counts how the atoms share the space.", "Our own script averages the atoms' charges, and gives any maximum of the density on a bond between two like atoms of a non-metal or metalloid to those atoms.", "Electrons between the atoms, as in an electride, count as an atom's unless the density has a maximum there."], "structure": {"cell": {"a": 5.503, "b": 11.073, "c": 8.714}, "sites": [["Ba", "2a", 0, 0, 0], ["Ba", "2b", 0.5, 0, 0.3419], ["Ag", "2a", 0, 0, 0.6041], ["Ag", "4d", 0, 0.2, 0.3848], ["Ag", "4e", 0.5, 0.1917, 0.9337], ["Al", "2b", 0.5, 0, 0.7456], ["Al", "8f", 0.2502, 0.2045, 0.6573]], "relaxed_in": "r²SCAN", "starting_structure": "a calculated one from the Materials Project"}, "values": {"mean_charges_e": {"Ba": 1.24, "Ag": -1.24, "Al": 0.74}, "charges_of_unlike_sites_e": {"Ag1": -1.2, "Ag2": -1.18, "Ag3": -1.31, "Al1": 0.13, "Al2": 0.89}, "mean_basin_volumes_Å3": {"Ba": 28.3, "Ag": 27.2, "Al": 14.5}}, "ground_state": {"method": "r²SCAN", "program": "our DFT code", "energy_above_hull_meV_per_atom": 0, "magnetic_order": "none"}, "run_times": {"this_property": ["Our DFT code, r²SCAN single point with Bader charges (12 atoms, 336 k-points): 19 s on 16 vCPUs (AMD EPYC)."]}}